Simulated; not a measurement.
{"formula": "HgCd4Se5", "space_group": "R3m", "property": "surface energy and band edges", "of": {"face": "(1 1 -2 0)", "termination": "HgCd4Se5, with HgCd4Se5 at 2.16 Å beneath it as cut"}, "method": {"name": "r²SCAN+rVV10 on a slab, with HSE06 for the band edges that are marked so", "program": "dft", "known_error": "In our tests on ten faces, ionisation energies were on average 0.4 eV off in HSE06 and 0.8 in r²SCAN, and up to 1.1 and 1.7 too low (MgO), and seven faces' affinities 0.3 and 0.4 eV off on average, and up to 0.9 and 1.2; the surface energy is untested."}, "notes": ["The cut breaks 6.1 Cd–Se (2.64 Å) and 1.5 Hg–Se (2.66 Å) bonds per nm², for the two new faces together.", "The slab is bare and stoichiometric. A learned potential (PET-OMat) chose its cut and starting positions, from which r²SCAN+rVV10 relaxed it, with its middle held. A reconstruction may have been missed.", "The values leave out spin–orbit coupling."], "caution": "The crystal's structure or ground state is in some doubt; see the notes after the results.", "structure": {"cell": {"a": 4.322, "c": 52.879}, "sites": [["Hg", "3a", 0, 0, 0], ["Cd", "3a", 0, 0, 0.1997], ["Cd", "3a", 0, 0, 0.4], ["Cd", "3a", 0, 0, 0.5995], ["Cd", "3a", 0, 0, 0.7999], ["Se", "3a", 0, 0, 0.0503], ["Se", "3a", 0, 0, 0.2497], ["Se", "3a", 0, 0, 0.45], ["Se", "3a", 0, 0, 0.6494], ["Se", "3a", 0, 0, 0.8499]], "relaxed_in": "r²SCAN+rVV10", "starting_structure": "a calculated one from the Alexandria database", "slab": {"atoms": 80, "thickness_A": 17.3, "surface_cell": {"a": 7.49, "b": 17.8, "gamma": 81.9}}}, "values": {"surface_energy_J_per_m2": 0.44, "ionisation_energy_eV": 5.78, "electron_affinity_eV": 5.31, "ionisation_energy_hse06_eV": 6.05, "electron_affinity_hse06_eV": 5.07, "gap_at_face_eV": 0.48, "tensile_surface_stress_averaged_over_directions_N_per_m": 0.3, "outer_atoms_move_out_from_slab_middle_A": {"Hg": -0.56, "Cd": -0.54, "Se": {"least": 0.18, "greatest": 0.29}}}, "ground_state": {"method": "r²SCAN+rVV10", "program": "dft", "energy_above_hull_meV_per_atom": 7, "magnetic_order": "none"}, "notes_on_the_results": {"notes": ["The remaining notes are on the crystal's structure and ground state.", "In r²SCAN+rVV10, a gap as narrow as this crystal's is often half the real one, or less."]}, "run_times": {"this_property": ["The learned potential PET-OMat, first guess at the structure, which DFT may not use (10 atoms): 9 s on 4 vCPUs (AMD EPYC).", "The learned potential PET-OMat, screening and relaxations of candidate slabs, 4 runs (at most 128 atoms): from 32 s (1 face) to 4.1 min (14 faces) on 16 vCPUs, summing to 9.1 min.", "r²SCAN+rVV10 relaxation in a fixed cell, 4 runs (6 k-points, cell with vacuum): from 69 s (50 atoms, 4 steps) to 3.3 min (80 atoms, 7 steps) on 16 vCPUs (AMD EPYC), summing to 8.1 min.", "r²SCAN+rVV10 single point, 20 runs: from 14 s (10 atoms, 112 k-points) to 10 min (100 atoms, 28 k-points, cell with vacuum) on 16 vCPUs (AMD EPYC), summing to 42 min.", "r²SCAN+rVV10 single point, 3 runs (10 atoms): from 27 s (128 k-points) to 41 s (140 k-points) on 4 vCPUs (AMD EPYC), summing to 1.7 min.", "r²SCAN+rVV10 single point with band energies, 2 runs (80 atoms, cell with vacuum): 5.2 min (8 k-points, bands at 17 k-points) and 5.3 min (7 k-points, bands at 15 k-points) on 16 vCPUs (AMD EPYC).", "r²SCAN+rVV10 single point with band energies, 2 runs (10 atoms, bands at 1 k-point): 14 s (64 k-points) and 15 s (100 k-points) on 4 vCPUs (AMD EPYC).", "HSE06 single point (10 atoms, 64 k-points): 31 s on 16 vCPUs (AMD EPYC).", "HSE06 single point, 2 runs (50 atoms, cell with vacuum): 4.2 min (3 k-points) and 5.3 min (4 k-points) on 16 vCPUs (AMD EPYC).", "Together these used 21 vCPU-hours.", "These runs were for 6 cuts of its faces together."]}}